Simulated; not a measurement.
{"formula": "NaCuF4", "space_group": "P2_1/c", "property": "electric field gradients and quadrupole couplings", "method": {"name": "r²SCAN", "program": "dft", "known_error": "In our tests on 74 crystals, 83 quadrupole couplings of various elements lay typically 10% from the measured ones, and within 25% four times in five, though small ones can be far off."}, "notes": ["The gradients are for atoms at rest. Vzz is the tensor's principal value of largest size. A coupling is the size of eQVzz/h, for the isotope's tabulated quadrupole moment Q (Stone, IAEA, INDC(NDS)-0833, 2021). A site's number counts its element's sites in the structure's order.", "The remaining notes are on the crystal's structure and ground state.", "In our tests on oxides and fluorides of Cu or Ag that is beyond divalent, the gap in r²SCAN was typically 45 to 65% narrower than HSE06's, which may itself be too wide."], "caution": "The crystal's structure or ground state is in some doubt; see the notes after the results.", "values": {"sites": {"Na": {"Vzz_1e21_V_per_m2": 1.29, "asymmetry": 0.54, "isotope": "23Na", "quadrupole_coupling_size_MHz": 3.24, "highest_NQR_line_MHz": 1.7}, "Cu": {"Vzz_1e21_V_per_m2": -24.8, "asymmetry": 0.04, "Vzz_axis": "at 90° to its shortest bond (to F)", "isotope": "63Cu", "quadrupole_coupling_size_MHz": 132, "highest_NQR_line_MHz": 66.0}, "F1": {"Vzz_1e21_V_per_m2": 20.3, "asymmetry": 0.08}, "F2": {"Vzz_1e21_V_per_m2": 20.7, "asymmetry": 0.13}}}, "structure": {"cell": {"a": 5.12, "b": 5.195, "c": 5.674, "beta": 104.1}, "sites": [["Na", "2a", 0, 0, 0], ["Cu", "2d", 0.5, 0, 0.5], ["F", "4e", 0.1909, 0.1547, 0.3843], ["F", "4e", 0.3639, 0.7254, 0.3293]], "relaxed_in": "r²SCAN", "starting_structure": "a calculated one from the Alexandria database"}, "ground_state": {"method": "r²SCAN", "program": "dft", "energy_above_hull_meV_per_atom": 38, "magnetic_order": "none"}, "notes_on_the_results": {"notes": ["Among the atoms of Cu, Vzz lies along 2 different directions.", "By Löwdin's projections, Cu's d orbitals hold 8.95 electrons, and dxy + dx²−y² − (dxz + dyz)/2 − dz² is −0.89, with z along the axis of Vzz. These counts move charge from anions to cations, so they compare only between sites with like neighbours, and to about 0.03 electron. A positive imbalance makes Vzz more positive, but uneven p orbitals, which aren't counted, often outweigh it.", "The remaining notes are on the crystal's structure and ground state.", "The crystal lies 38 meV per atom above another structure of this formula, one from our own calculations in space group Cmc2_1."]}, "run_times": {"this_property": ["r²SCAN single point with electric field gradients (12 atoms, 280 k-points): 33 s on 4 vCPUs (Intel Xeon).", "r²SCAN single point (12 atoms, 280 k-points): 39 s on 4 vCPUs (Intel Xeon).", "Together these used 4.8 vCPU-minutes."]}}